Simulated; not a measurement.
{"formula": "Na4CrRh3S8", "space_group": "R-3m", "property": "Bader charges", "method": {"name": "r²SCAN, with Bader's analysis of the density", "program": "our DFT code", "known_error": "In our tests on over 100 crystals, our DFT code's and VASP's mean charges of an element differed by 0.01 e in the median, and by about 0.3 e at most, in perchlorates, where our DFT code's match a calculation with all the electrons."}, "notes": ["Sites are numbered by element in the order of the structure's list, and are given only where an element's atoms differ by 0.05 e or more.", "A Bader charge is not an oxidation state: in a salt it's usually smaller, and in an alloy it also counts how the atoms share the space.", "Our own script averages the atoms' charges, and gives any maximum of the density on a bond between two like atoms of a non-metal or metalloid to those atoms.", "The remaining notes are on the crystal's structure and ground state.", "r²SCAN can choose the wrong magnetic order, or give one to a crystal that really has none."], "caution": "The crystal's structure or ground state is in some doubt; see the notes after the results.", "structure": {"cell": {"a": 7.182, "c": 19.017}, "sites": [["Na", "3a", 0, 0, 0], ["Na", "9e", 0.5, 0, 0], ["Cr", "3b", 0, 0, 0.5], ["Rh", "9d", 0.5, 0, 0.5], ["S", "6c", 0, 0, 0.2296], ["S", "18h", 0.1655, 0.8345, 0.1013]], "relaxed_in": "r²SCAN", "starting_structure": "a calculated one from the Alexandria database"}, "values": {"mean_charges_e": {"Na": 0.86, "Cr": 1.41, "Rh": 0.63, "S": -0.84}, "charges_of_unlike_sites_e": {"S1": -0.73, "S2": -0.88}, "mean_basin_volumes_Å3": {"Na": 9.0, "Cr": 9.8, "Rh": 14.3, "S": 24.3}}, "ground_state": {"method": "r²SCAN", "program": "our DFT code", "energy_above_hull_meV_per_atom": 15, "magnetic_order": "antiferromagnetic"}, "notes_on_the_results": {"notes": ["The remaining notes are on the crystal's structure and ground state.", "A non-collinear magnetic order, of which none was calculated, is likely to be lower.", "Without a U, the gap in r²SCAN of a compound with moments on an open d shell can be several times too narrow."]}, "run_times": {"this_property": ["Our DFT code, r²SCAN single point with Bader charges (32 atoms, 100 k-points, spin-polarised): 56 s on 16 vCPUs (Intel Xeon)."]}}